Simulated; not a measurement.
{"material": "amorphous SiO₂/largely crystalline HfO₂ with an oxide layer of 50% In and 50% Th", "family": "dipole layers between amorphous silica and largely crystalline hafnia", "design": {"dopant": "Th", "codopant": "In", "share": 50}, "added_cations_1e14_per_cm2": {"In": 3.63, "Th": 3.63}, "method": "Learned potentials made this structure. NEP89 quenched the two films, and PET-MAD relaxed them, and then, with every mass set to 25 u, melted the middle of the stack at 5000 K, held it at 3200 K for 4.5 ps, cooled it to 1400 K in 9 ps and then to 100 K, and relaxed it. r²SCAN at 500 eV (PAW, Γ point, dipole correction) then relaxed it for up to 12 steps, towards 0.12 eV/Å. Atoms tagged 0 stayed where the potentials put them, and those tagged 2 moved as one body. The undoped stacks' and crystalline oxides' values were calculated beforehand in the DFT code, with the same PAW files. A threshold shift is the vacuum step of a blank, which is the same stack with a layer of HfO₂, less this stack's.", "check_against_measurements": "This method missed its check: for six elements, differences between mean shifts were 0.32 V off, where 0.25 was allowed and predicting no change gives 0.44. That supports a large change's direction, and not its size. The other quantities are unchecked. No measured shift was compared for In. No measured shift was compared for Th.", "limits": "There is no silicon channel, gate metal or fixed charge, and the layer was put at the interface by hand. The potentials have no explicit long-range electrostatics. PET-MAD's energies favour large dipoles more than r²SCAN's do, so it probably exaggerates differences between layers. The slab's free faces can set its gap. The melt's height is fixed by an assumed volume for each oxide, which the added thickness mostly repeats.", "note": "This is one small glass. Its step scatters from glass to glass by 0.6 to 1.2 V, depending on the layer, so only the mean of many is a prediction. A state's shares are as the DFT code divides it among the atoms, and another division would give other shares.", "zero_of_the_shifts": "The blank only adds HfO₂ to HfO₂, which should shift nothing, yet its vacuum step lies 0.26 ± 0.05 V from that of the stack with no layer, for an unknown cause. So the zero of these shifts is unsure by about that much, and those from the blank were mostly more negative than the measured ones. This layer's mean shift is negative from the blank and positive from the stack with no layer, so the calculation doesn't show which way it moves a threshold.", "threshold_shift_of_all_cells_V": {"mean": -0.2, "standard_error": 0.065, "cells": 126, "mean_from_the_stack_with_no_layer": 0.063}, "r2SCAN": {"vacuum_step_hafnia_less_silica_eV": -2.111, "slab_gap_eV": 3.167, "highest_filled_state_shares": {"Si": 0.01, "O": 0.93, "Hf": 0.04, "Th": 0.01, "In": 0.01}, "lowest_empty_state_shares": {"Si": 0.04, "O": 0.52, "Hf": 0.04, "Th": 0.01, "In": 0.39}, "threshold_shift_V": 0.632, "largest_force_left_eV_per_angstrom": 0.084, "dopants": {"In": {"effective_coordination_number": 4.21, "oxygen_bond_angstrom": 2.094, "share_of_its_oxygens_on_Si": 0.62, "share_of_its_oxygens_on_Hf": 0.54}, "Th": {"effective_coordination_number": 5.08, "oxygen_bond_angstrom": 2.298, "share_of_its_oxygens_on_Si": 0.23, "share_of_its_oxygens_on_Hf": 0.86}}, "Si_O_Si_bridges": 40, "oxygens_on_one_Si": 16, "O_O_bonds": 0}, "structure_from_the_learned_potentials": {"cell_angstrom": [10.5, 10.5, 30.0], "elements": "Si O Si O O O O O O Si O O Si O O O Si O O O Si O O O Si O O O O O Si O Si Si Si Si Si Si O O O O O Si Si O O O Si O O Si O Si Si O O Si O Si O O O O Si O O O O O Si O O Hf O O O O O O O O Hf Hf O Hf O O Hf O O O O O O O O O Hf Hf Hf Hf Hf Hf Hf O Hf O O O O O Hf Hf Hf Hf O O O Hf O O O Hf O O O Hf O O O O O Hf Hf O O O O Hf O Hf O O O O O O O O O O Th O Th O O In In In O Th O In Th O", "tags": "0010100110000100011111110000010100001110001101101101011001100100011011102112212211121121212121122212121112211112112122112222112222121221121212211111111111111111111111", "positions_angstrom": [[4.132, 8.754, 6.201], [2.688, 8.373, 5.5], [0.948, 10.351, 11.638], [7.721, 10.191, 6.563], [0.975, 8.819, 11.15], [3.812, 10.216, 6.809], [1.936, 1.716, 6.32], [6.578, 3.088, 11.003], [0.154, 7.324, 14.928], [5.612, 3.394, 6.913], [0.353, 2.418, 8.41], [10.269, 0.332, 6.916], [8.254, 7.881, 8.737], [9.245, 2.889, 10.588], [8.756, 3.938, 8.172], [3.432, 5.638, 8.62], [9.342, 2.672, 9.003], [4.108, 2.544, 10.523], [3.25, 9.346, 12.502], [9.797, 2.449, 13.048], [1.407, 6.472, 14.421], [7.864, 8.029, 12.767], [8.035, 7.299, 10.222], [1.433, 6.366, 10.291], [0.407, 1.832, 6.871], [3.043, 1.366, 8.589], [9.001, 9.326, 8.72], [4.945, 4.82, 6.49], [0.233, 7.231, 5.821], [2.167, 0.837, 11.126], [9.237, 6.753, 6.26], [3.48, 7.89, 10.152], [8.638, 3.799, 6.545], [2.546, 6.866, 9.245], [3.883, 5.871, 7.065], [1.753, 7.31, 6.347], [1.025, 7.256, 11.583], [6.307, 8.237, 13.194], [4.41, 10.355, 10.321], [9.83, 2.774, 6.044], [2.514, 5.866, 6.169], [5.71, 3.415, 8.518], [8.141, 1.523, 15.49], [1.549, 3.415, 14.936], [7.04, 8.724, 6.343], [5.754, 1.369, 15.815], [0.853, 0.01, 13.269], [8.46, 1.379, 8.525], [5.324, 3.564, 10.11], [8.0, 5.472, 12.246], [4.424, 7.41, 7.089], [9.239, 1.681, 11.682], [5.634, 8.903, 5.539], [2.664, 4.155, 17.661], [8.473, 6.959, 11.738], [9.16, 6.843, 7.882], [8.917, 5.226, 5.832], [3.432, 1.141, 10.129], [10.164, 0.553, 10.995], [3.354, 1.25, 7.021], [6.888, 8.104, 7.865], [7.996, 0.819, 12.196], [7.098, 3.296, 6.248], [4.581, 2.198, 6.509], [8.854, 0.055, 7.675], [4.964, 5.026, 10.761], [5.728, 6.794, 13.786], [1.863, 7.658, 7.966], [2.768, 4.699, 20.757], [5.151, 1.353, 20.021], [4.123, 8.983, 11.192], [8.114, 7.74, 5.597], [9.135, 1.517, 24.446], [8.866, 10.282, 20.299], [8.049, 10.086, 18.525], [6.326, 1.514, 24.496], [9.136, 5.019, 24.444], [8.604, 7.195, 18.596], [1.396, 3.266, 22.685], [3.892, 8.515, 24.447], [4.567, 1.296, 13.201], [6.807, 3.119, 17.92], [9.679, 7.836, 16.647], [10.43, 10.264, 24.073], [6.792, 3.527, 13.733], [6.933, 8.37, 18.589], [3.886, 1.522, 24.442], [2.986, 0.072, 15.6], [7.764, 1.516, 22.973], [0.56, 8.746, 17.747], [3.927, 6.765, 22.487], [5.338, 8.557, 20.045], [9.142, 8.517, 24.447], [9.173, 3.47, 18.936], [2.69, 8.602, 20.771], [3.883, 5.019, 24.448], [6.325, 5.015, 24.498], [3.921, 3.272, 22.487], [2.936, 0.496, 13.696], [5.18, 6.766, 24.073], [7.223, 10.135, 15.927], [2.515, 5.017, 22.971], [6.772, 3.117, 15.915], [4.006, 2.982, 20.378], [9.297, 6.731, 20.39], [6.646, 3.266, 22.684], [10.433, 6.766, 24.069], [0.133, 0.64, 19.769], [10.034, 6.811, 11.94], [3.58, 2.992, 18.362], [7.826, 8.506, 20.801], [9.172, 3.265, 22.49], [7.292, 3.369, 19.815], [4.228, 10.083, 20.446], [7.763, 5.016, 22.973], [1.219, 9.47, 19.403], [9.175, 10.264, 22.489], [1.077, 5.016, 24.494], [1.183, 3.776, 18.228], [9.863, 4.09, 17.142], [1.076, 1.515, 24.5], [6.332, 8.517, 24.499], [6.65, 10.265, 22.681], [5.176, 3.266, 24.071], [10.29, 5.906, 17.11], [3.066, 10.254, 18.823], [6.651, 6.767, 22.686], [5.183, 10.264, 24.071], [1.4, 10.266, 22.685], [3.926, 10.263, 22.49], [5.687, 9.681, 17.365], [9.176, 6.767, 22.487], [6.251, 9.385, 14.324], [2.519, 8.517, 22.973], [2.512, 1.516, 22.974], [2.489, 1.698, 20.903], [5.455, 4.389, 20.173], [1.402, 6.768, 22.679], [7.932, 5.078, 20.809], [10.426, 3.265, 24.073], [7.549, 8.12, 16.535], [7.768, 8.516, 22.974], [1.083, 8.514, 24.496], [0.182, 5.336, 20.461], [5.56, 8.488, 11.772], [8.476, 4.328, 15.67], [1.86, 6.86, 12.894], [2.767, 6.573, 15.277], [9.266, 9.71, 15.618], [2.66, 3.811, 16.069], [5.403, 4.618, 15.856], [0.284, 2.734, 15.757], [4.177, 0.883, 17.195], [0.881, 4.831, 14.337], [4.8, 6.583, 16.091], [3.257, 5.621, 17.985], [10.324, 8.545, 20.461], [8.926, 4.231, 13.658], [9.975, 0.927, 14.693], [5.943, 5.05, 12.521], [5.609, 6.785, 18.22], [0.447, 3.239, 20.383], [7.948, 1.616, 20.791], [6.299, 1.774, 12.542], [4.247, 6.397, 19.991], [2.112, 2.379, 13.902]]}, "structure_after_r2SCAN": {"cell_angstrom": [10.5, 10.5, 30.0], "elements": "Si O Si O O O O O O Si O O Si O O O Si O O O Si O O O Si O O O O O Si O Si Si Si Si Si Si O O O O O Si Si O O O Si O O Si O Si Si O O Si O Si O O O O Si O O O O O Si O O Hf O O O O O O O O Hf Hf O Hf O O Hf O O O O O O O O O Hf Hf Hf Hf Hf Hf Hf O Hf O O O O O Hf Hf Hf Hf O O O Hf O O O Hf O O O Hf O O O O O Hf Hf O O O O Hf O Hf O O O O O O O O O O Th O Th O O In In In O Th O In Th O", "tags": "0010100110000100011111110000010100001110001101101101011001100100011011102112212211121121212121122212121112211112112122112222112222121221121212211111111111111111111111", "positions_angstrom": [[4.132, 8.754, 6.201], [2.688, 8.373, 5.5], [0.944, 10.273, 11.556], [7.721, 10.191, 6.563], [0.964, 8.741, 11.081], [3.812, 10.216, 6.809], [1.936, 1.716, 6.32], [6.587, 3.044, 10.961], [0.137, 7.188, 14.828], [5.612, 3.394, 6.913], [0.353, 2.418, 8.41], [10.269, 0.332, 6.916], [8.254, 7.881, 8.737], [9.259, 2.86, 10.589], [8.756, 3.938, 8.172], [3.432, 5.638, 8.62], [9.342, 2.672, 9.003], [4.126, 2.492, 10.54], [3.272, 9.268, 12.456], [9.761, 2.283, 13.004], [1.419, 6.363, 14.345], [7.894, 7.94, 12.748], [8.035, 7.264, 10.204], [1.438, 6.308, 10.256], [0.407, 1.832, 6.871], [3.043, 1.366, 8.589], [9.001, 9.326, 8.72], [4.945, 4.82, 6.49], [0.233, 7.231, 5.821], [2.203, 0.752, 11.116], [9.237, 6.753, 6.26], [3.496, 7.879, 10.118], [8.638, 3.799, 6.545], [2.546, 6.866, 9.245], [3.883, 5.871, 7.065], [1.753, 7.31, 6.347], [1.016, 7.185, 11.544], [6.333, 8.158, 13.138], [4.45, 10.327, 10.298], [9.83, 2.774, 6.044], [2.514, 5.866, 6.169], [5.71, 3.415, 8.518], [8.165, 1.368, 15.439], [1.569, 3.307, 14.772], [7.04, 8.724, 6.343], [5.79, 1.203, 15.81], [0.83, -0.09, 13.182], [8.46, 1.379, 8.525], [5.318, 3.537, 10.098], [7.995, 5.388, 12.197], [4.424, 7.41, 7.089], [9.247, 1.577, 11.6], [5.634, 8.903, 5.539], [2.673, 3.974, 17.51], [8.48, 6.874, 11.702], [9.16, 6.843, 7.882], [8.917, 5.226, 5.832], [3.456, 1.102, 10.113], [10.211, 0.512, 10.871], [3.354, 1.25, 7.021], [6.888, 8.104, 7.865], [7.992, 0.675, 12.0], [7.098, 3.296, 6.248], [4.581, 2.198, 6.509], [8.854, 0.055, 7.675], [4.956, 4.983, 10.766], [5.735, 6.713, 13.711], [1.863, 7.658, 7.966], [2.763, 4.483, 20.611], [5.124, 1.133, 19.861], [4.162, 8.942, 11.156], [8.114, 7.74, 5.597], [9.114, 1.304, 24.287], [8.827, 10.093, 20.128], [7.99, 9.91, 18.348], [6.304, 1.302, 24.337], [9.114, 4.807, 24.285], [8.602, 6.995, 18.452], [1.374, 3.053, 22.526], [3.87, 8.303, 24.288], [4.63, 1.177, 13.222], [6.797, 3.042, 17.794], [9.659, 7.65, 16.539], [10.409, 10.051, 23.914], [6.846, 3.364, 13.642], [6.898, 8.149, 18.477], [3.865, 1.309, 24.283], [2.828, 0.085, 15.472], [7.742, 1.304, 22.814], [0.568, 8.534, 17.635], [3.906, 6.552, 22.328], [5.298, 8.36, 19.928], [9.12, 8.305, 24.288], [9.179, 3.281, 18.792], [2.654, 8.395, 20.625], [3.862, 4.807, 24.289], [6.304, 4.802, 24.338], [3.899, 3.06, 22.328], [2.921, 0.464, 13.556], [5.159, 6.553, 23.914], [7.239, 9.992, 15.919], [2.493, 4.805, 22.812], [6.769, 2.979, 15.789], [4.009, 2.778, 20.227], [9.315, 6.527, 20.237], [6.625, 3.054, 22.525], [10.411, 6.554, 23.91], [0.083, 0.463, 19.595], [10.038, 6.716, 11.908], [3.602, 2.817, 18.212], [7.795, 8.312, 20.628], [9.151, 3.052, 22.331], [7.291, 3.201, 19.67], [4.187, 9.884, 20.294], [7.741, 4.804, 22.814], [1.186, 9.292, 19.274], [9.154, 10.052, 22.33], [1.055, 4.804, 24.335], [1.201, 3.561, 18.083], [9.886, 3.921, 17.004], [1.054, 1.302, 24.341], [6.311, 8.305, 24.34], [6.628, 10.053, 22.522], [5.154, 3.054, 23.912], [10.338, 5.723, 16.986], [3.025, 10.036, 18.67], [6.63, 6.555, 22.527], [5.162, 10.052, 23.912], [1.378, 10.054, 22.526], [3.904, 10.05, 22.331], [5.601, 9.427, 17.249], [9.154, 6.555, 22.328], [6.271, 9.286, 14.28], [2.497, 8.305, 22.814], [2.49, 1.304, 22.815], [2.48, 1.471, 20.739], [5.441, 4.179, 20.063], [1.38, 6.555, 22.52], [7.928, 4.898, 20.656], [10.405, 3.052, 23.914], [7.509, 7.923, 16.428], [7.746, 8.304, 22.815], [1.061, 8.302, 24.337], [0.189, 5.139, 20.315], [5.602, 8.445, 11.718], [8.495, 4.176, 15.562], [1.878, 6.793, 12.836], [2.764, 6.462, 15.219], [9.262, 9.551, 15.586], [2.684, 3.654, 15.919], [5.434, 4.511, 15.662], [0.336, 2.585, 15.607], [4.128, 0.686, 17.066], [0.89, 4.73, 14.227], [4.841, 6.483, 15.971], [3.244, 5.438, 17.864], [10.293, 8.367, 20.331], [8.96, 4.106, 13.545], [9.987, 0.764, 14.64], [5.957, 4.921, 12.517], [5.622, 6.552, 18.134], [0.427, 3.021, 20.225], [7.928, 1.412, 20.634], [6.315, 1.636, 12.417], [4.205, 6.206, 19.863], [2.141, 2.364, 13.66]]}, "run_times": ["melt and quench of 2 cells with the learned potential PET-MAD, 64 runs (166 atoms): 2,127 to 7,478 s each on 4 vCPUs (AMD EPYC, Intel Xeon).", "r²SCAN relaxation, 128 runs (166 atoms): 109 to 1,569 s each on 16 vCPUs (AMD EPYC, Intel Xeon).", "HSE06 single point, 4 runs (166 atoms): 486 to 1,029 s each on 16 vCPUs (AMD EPYC, Intel Xeon)."]}